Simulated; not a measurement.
{"formula": "Ba2AuGaTe5", "space_group": "Cmc2_1", "property": "band gap", "method": {"name": "HSE06, without phonons or spin–orbit coupling, but for the values that name the coupling", "program": "dft", "known_error": "In our tests HSE06 closed several narrow gaps, of up to 0.3 eV, and an optical one of 0.75 eV. A zero can also be false where the real crystal has a lower symmetry."}, "notes": ["The calculation keeps the crystal's symmetry, so it could miss a gap that needs orbitals or charges to order, or atoms to pair."], "caution": "The crystal's structure or ground state is in some doubt; see the notes after the results.", "values": {"band_gap_eV": 0.0, "band_gap_with_spin_orbit_eV": 0.0}, "structure": {"cell": {"a": 4.386, "b": 22.654, "c": 12.245}, "sites": [["Ba", "4a", 0, 0.054, 0], ["Ba", "4a", 0, 0.1763, 0.3694], ["Au", "4a", 0, 0.1933, 0.7911], ["Ga", "4a", 0, 0.4094, 0.1315], ["Te", "4a", 0, 0.0422, 0.7211], ["Te", "4a", 0, 0.293, 0.1456], ["Te", "4a", 0, 0.3244, 0.4378], ["Te", "4a", 0, 0.3678, 0.6642], ["Te", "4a", 0, 0.4393, 0.9256]], "relaxed_in": "r²SCAN+rVV10", "starting_structure": "a calculated one from the Alexandria database"}, "ground_state": {"method": "r²SCAN+rVV10", "program": "dft", "energy_above_hull_meV_per_atom": 105, "band_gap_eV": 0.0, "band_gap_with_spin_orbit_eV": 0.0, "magnetic_order": "none"}, "notes_on_the_results": {"notes": ["The bands touch, cross or nearly do, so any gap is under 0.05 eV.", "The band edges aren't followed once the gap has closed, so how far the bands overlap or have crossed is unknown.", "When HSE06 is made self-consistent with spin–orbit coupling, any gap is still under 0.05 eV.", "The remaining notes are on the crystal's structure and ground state.", "The crystal's relaxation moved far from the starting structure.", "The ground state's bands, in r²SCAN+rVV10, touch or overlap only slightly, and that functional can close a real gap."]}, "run_times": {"this_property": ["HSE06 single point with band energies (18 atoms, 36 k-points, bands at 4 k-points): 2.3 min on 32 vCPUs (Intel Xeon).", "HSE06+SOC single point with band energies, 3 runs (18 atoms, 36 k-points): from 36 min (bands at 3 k-points) to 3.1 h (bands at 21 k-points) on 8 vCPUs (Intel Xeon), summing to 5.4 h.", "Together these used 45 vCPU-hours."]}}